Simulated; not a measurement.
{"step": "CHCHCHO* → CCHCHO* + H*", "face": "Cu(111)", "about": "Part of a network of reactions for the thermal atomic layer deposition of Cu on itself. The slab was cut from the crystal at rev-vdW-DF2's lattice (a = 3.608 Å), and is 6.2 Å thick, with its lowest 50% of atoms held. In rev-vdW-DF2's tests of this slab with Cl, CO and an adatom, a finer k-mesh than the energies' moved an energy of adsorption by up to 0.02 eV (1.4%), a wider cell (where the site was the same) by 0.03 eV (2.2%), and more held layers by 0.04 eV (3.0%), where the percentages are of those energies' mean size.", "method": "Plane-wave PAW DFT in our DFT code. rev-vdW-DF2 made the structures and vibrations, from starts that learned potentials proposed, and r²SCAN+rVV10, optB88-vdW and RPBE are single points on those structures. optB88-vdW is close kin to rev-vdW-DF2, so their agreement shows little, and RPBE has no dispersion, so it binds large fragments too weakly. A star marks what is adsorbed. Each fragment is alone in its cell on a clean face, where a film that grows is crowded and rough. Energies are electronic, with no zero-point energy unless they say so. The slab is Cu64, with its lowest 32 atoms held, in a cell of 0.90 nm² by 22.5 Å, with a dipole correction. Its k-mesh is 2×2 shifted for structures and 4×4 shifted for energies, which are extrapolated from a Gaussian smearing of 0.2 eV. Each energy had a search for lower electronic states. rev-vdW-DF2's also tested for a magnet, and the other methods have spin only where it found one. Wavenumbers are with the slab held still, so by the reduced mass the stretch of a bond to one of its atoms is too low, by up to about half where that atom is much the lighter. Reactants and products are each at their lowest found, and apart, from runs that aren't among those timed here. Atoms count as bonded within 1.22 times the sum of their covalent radii plus 0.1 Å, and hollows of different stacking aren't told apart.", "search": "The learned potential PET-MAD began 18 scans and 40 guesses with the bonds half made, and refined the lowest, which it also tried at 24 other places. Another learned potential climbed from 32 copies of the lowest tops. DFT tried 3 of the lowest paths, and a lower one may exist. Moves between sites and conformers are taken to be faster than the step. One calculator jumped between all these structures, which is the likely cause of any warning on its trajectory's energy.", "known_errors": ["Against 15 barriers of small molecules on Ru, Rh, Ir and NiAl, derived from measurements (three are those of functionals that match molecular beams, one of them RPBE), the mean absolute error was 0.41 eV (46% of the mean size) in rev-vdW-DF2, 0.50 (55%) in r²SCAN+rVV10, 0.35 (39%) in optB88-vdW and 0.16 (18%) in RPBE. On average rev-vdW-DF2 put the 7 from the gas 0.56 eV (77%) too low, the 5 splittings on the surface 0.29 eV (31%) too low and the 3 recombinations 0.28 eV (22%) too high. In rev-vdW-DF2, 29 differences between them of over 0.2 eV (0.87 on average) were 58% off, and 86% had the right sign. So rev-vdW-DF2 missed our pass mark (0.2 eV and 25%, with differences under 50% off and 85% right in sign). RPBE met it. Trends between faces are barely tested. No measured case had a halogen, a precursor or a large ligand, or was on Mo or a silicide.", "A random 162 steps were searched again on PET-MAD alone, about three times as hard and from another seed. In rev-vdW-DF2 its top was over 0.1 eV lower (about 14% of a typical barrier) in 24, and that much higher in 11. Only 10 of the lower ones were converged saddles that lead to the products, and those were at most 0.5 eV lower.", "As a test of the program alone, VASP made r²SCAN+rVV10 single points on the same structures for 1099 steps of smaller fragments without spin. Its barriers differed from our DFT code's by a mean 0.004 eV (0.6% of their mean size), and by at most 0.03."], "outcome": "The top is a saddle that was converged on DFT's forces, with a negative curvature along its mode. DFT relaxations from its two sides gave the structures before and after it. Those could stop at 0.05 eV/Å, so either may be a shelf and no true minimum.", "top_above_the_reactants_eV": {"rev-vdW-DF2": 0.99, "r²SCAN+rVV10": 0.99, "optB88-vdW": 1.05, "RPBE": 1.04, "range": "0.06 eV, 6% of their mean size (0.06 eV without RPBE)"}, "reaction_energy_eV": {"rev-vdW-DF2": 0.35, "r²SCAN+rVV10": 0.29, "optB88-vdW": 0.4, "RPBE": 0.38, "range": "0.11 eV, 31% of their mean size (0.11 eV without RPBE)", "signs": "agree"}, "rates": {"about": "By transition-state theory, at kT/h over the highest in free energy of the top and the two sides, with no tunnelling, diffusion or count of equivalent paths. Where two fragments meet, a constant is per site, and is to be multiplied by both coverages. The adsorbate's atoms vibrate harmonically on a rigid slab, with imaginary modes and those under 50 cm⁻¹ raised to that, which understates the entropy of what is loosely bound.", "°C": [200, 300, 400], "forward": {"rev-vdW-DF2_zero_point_change_to_the_top_eV": -0.16, "rev-vdW-DF2_prefactor_over_the_top_at_300_°C_per_s": "5.2e+12", "log10_rate_constant_per_s": {"rev-vdW-DF2": [3.9, 5.5, 6.6], "r²SCAN+rVV10": [3.8, 5.5, 6.6], "optB88-vdW": [3.2, 4.9, 6.1], "RPBE": [3.3, 5.0, 6.2], "range": [0.7, 0.6, 0.5], "range_without_RPBE": [0.7, 0.6, 0.5]}}, "backward": {"rev-vdW-DF2_zero_point_change_to_the_top_eV": -0.04, "rev-vdW-DF2_prefactor_over_the_top_at_300_°C_per_s": "1.2e+13", "log10_rate_constant_per_s": {"rev-vdW-DF2": [6.7, 7.9, 8.7], "r²SCAN+rVV10": [6.0, 7.3, 8.2], "optB88-vdW": [6.5, 7.7, 8.5], "RPBE": [6.4, 7.6, 8.5], "range": [0.7, 0.6, 0.5], "range_without_RPBE": [0.7, 0.6, 0.5]}}}, "in_rev-vdW-DF2": {"apart": {"CHCHCHO*": "C to 3 Cu; O to 1 Cu", "CCHCHO*": "C to 3 Cu; O to 1 Cu", "H*": "H to 3 Cu"}, "along_the_path": {"before": {"eV_against_the_top_on_the_structures_mesh": -0.96, "parting_C1–H2_Å": 1.12, "bonded": "C to 3 Cu; O to 1 Cu"}, "top": {"eV_against_the_top_on_the_structures_mesh": 0.0, "parting_C1–H2_Å": 1.74, "bonded": "C to 3 Cu; H to 1 Cu; O to 1 Cu"}, "after": {"eV_against_the_top_on_the_structures_mesh": -0.53, "parting_C1–H2_Å": 2.89, "bonded": "C to 3 Cu; H to 3 Cu; O to 1 Cu"}}, "at_the_top": {"bonds_to_the_slab_Å": {"C1–Cu(s)": [1.97, 1.98, 1.99], "H2–Cu(s)": [1.6], "O7–Cu(s)": [2.02]}, "own_bonds_Å": {"C1–C3": 1.38, "C3–H4": 1.09, "C3–C5": 1.43, "C5–H6": 1.11, "C5–O7": 1.26}, "bader_charge_e": -0.81, "bader_charges_e": {"C1": -0.47, "H2": -0.1, "C3": -0.03, "H4": 0.05, "C5": 0.82, "H6": 0.04, "O7": -1.11}, "work_function_eV": {"clean": 5.02, "with_it": 4.51}, "d_band_centre_of_the_bonded_atoms_when_clean_eV": -2.44, "largest_move_of_a_slab_atom_Å": 0.18, "wavenumbers_cm-1": "874i 74 128 141 242 287 345 357 415 493 719 764 926 1022 1209 1333 1360 1455 1507 2923 3039", "structure_Å": "C1 0.00 0.00 1.30; H2 1.01 1.42 1.25; C3 0.10 -0.45 2.61; H4 0.25 0.25 3.44; C5 0.02 -1.83 2.96; H6 0.06 -2.05 4.04; O7 -0.08 -2.82 2.19; Cu(s) 1.23 -0.76 -0.05; Cu(s) -0.13 1.58 0.14; Cu(s) -1.37 -0.66 0.02; Cu(s) -0.11 -2.92 0.18"}}, "run_times": ["a search for a fragment's poses with the learned potential PET-MAD (71 atoms): 466 s on 16 vCPUs (AMD EPYC).", "a search for a step's saddles with the learned potential PET-MAD (71 atoms): 549 s on 16 vCPUs (AMD EPYC).", "rev-vdW-DF2 search for a saddle and its ends in our DFT code, with the learned potential PET-MAD choosing the steps (71 atoms): 584 s on 16 vCPUs (AMD EPYC).", "rev-vdW-DF2 relaxation of a slab in our DFT code (64 atoms): 33 s on 16 vCPUs (AMD EPYC).", "rev-vdW-DF2 single point on a slab in our DFT code, with a search for lower electronic states, 3 runs (64 to 71 atoms): 61 to 402 s each on 16 vCPUs (AMD EPYC, Intel Xeon).", "r²SCAN+rVV10 single point on a slab in our DFT code, with a search for lower electronic states, 2 runs (64 to 71 atoms): 156 to 243 s each on 16 vCPUs (AMD EPYC).", "optB88-vdW single point on a slab in our DFT code, with a search for lower electronic states, 2 runs (64 to 71 atoms): 51 to 238 s each on 16 vCPUs (AMD EPYC, Intel Xeon).", "RPBE single point on a slab in our DFT code, with a search for lower electronic states, 2 runs (64 to 71 atoms): 42 to 90 s each on 16 vCPUs (AMD EPYC, Intel Xeon).", "searches for saddles and their ends with a learned potential, and not DFT (71 atoms): 11 s on one shared H100.", "rev-vdW-DF2 force constants of an adsorbate by finite differences in our DFT code, 2 runs (71 atoms): 356 to 780 s each on 16 vCPUs (Intel Xeon)."]}